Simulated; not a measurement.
{"series": "4 layers of InSe", "what_changes": "the stacking", "about": "These values are gathered from the members' own records, and the series may have further members that aren't given here. A pair of members is compared in the methods that have both. The methods disagree on it if two put it in opposite orders, each by more than any stated margin, and it's otherwise too close to tell if one is within that margin. Signs are counted likewise. A percentage is null where the mean size is within the margin. Agreement between methods doesn't show that they're right.", "quantities": [{"quantity": "the potential's step, in mV", "methods_and_checks": ["Plane-wave PAW DFT in VASP, for free-standing layers with static nuclei, each in its method's own structure. Any values in HSE06 or the RPA are instead single points on the r²SCAN+rVV10 structures. Each layer's type of structure is assumed, and it may never have been made in that form. A stacking's letters are its planes' sites from the bottom, with capitals for the anions and a space between layers. A step is the electrostatic potential in the vacuum above less that below. r²SCAN+rVV10's steps are 10% off measured ones in bilayers and 20% in thicker stacks, for BN and dichalcogenides. It puts MoS₂'s above those of WS₂, MoSe₂ and WSe₂, where the one study of all four puts it lowest. Binding energies and gaps weren't checked against measurements. "], "members": [{"member": "AbbA BaaB AbbA BaaB", "r²SCAN+rVV10": 0.0, "LDA": 0.0, "HSE06-D3(BJ)": 0.0}, {"member": "AbbA BaaB AccA CaaC", "note": "Its own record lists a doubt.", "r²SCAN+rVV10": -0.7, "LDA": -10.9}, {"member": "AbbA BccB AbbA BaaB", "r²SCAN+rVV10": -1.0, "LDA": -3.5, "HSE06-D3(BJ)": -0.9}, {"member": "AbbA BccB AbbA BccB", "r²SCAN+rVV10": -0.9, "LDA": -12.6, "HSE06-D3(BJ)": 0.3}, {"member": "AbbA BccB CaaC AbbA", "note": "Its own record lists a doubt.", "r²SCAN+rVV10": -1.8, "LDA": -33.9}, {"member": "AbbA BccB CaaC AccA", "note": "Its own record lists a doubt.", "r²SCAN+rVV10": -1.9, "LDA": -24.9}, {"member": "AbbA BccB CaaC BccB", "note": "Its own record lists a doubt.", "r²SCAN+rVV10": -0.5, "LDA": -10.7}, {"member": "AbbA BccB CbbC AccA", "r²SCAN+rVV10": 0.0, "LDA": 0.0, "HSE06-D3(BJ)": 0.0}, {"member": "AbbA BccB CbbC BaaB", "note": "Its own record lists a doubt.", "r²SCAN+rVV10": -1.6, "LDA": -23.0}, {"member": "AbbA BccB CbbC BccB", "r²SCAN+rVV10": -1.3, "LDA": -13.6, "HSE06-D3(BJ)": 0.1}, {"member": "AbbA CaaC AbbA BaaB", "r²SCAN+rVV10": -0.4, "LDA": -1.6, "HSE06-D3(BJ)": -0.2}, {"member": "AbbA CaaC AbbA BccB", "note": "Its own record lists a doubt.", "r²SCAN+rVV10": -0.7, "LDA": -10.6}, {"member": "AbbA CaaC AccA CaaC", "note": "Its own record lists a doubt.", "r²SCAN+rVV10": 0.6, "LDA": 9.9}, {"member": "AbbA CaaC AccA CbbC", "r²SCAN+rVV10": 0.0, "LDA": 0.0, "HSE06-D3(BJ)": 0.0}, {"member": "AbbA CaaC BccB CbbC", "note": "Its own record lists a doubt.", "r²SCAN+rVV10": 0.9, "LDA": 19.9}], "agreement": {"margin": 2.0, "all methods": {"on_each_member's_sign": {"agree": 0, "disagree": 0, "too_close_to_tell": 15}, "on_each_pair's_order": {"agree": 7, "disagree": 0, "too_close_to_tell": 98}}, "LDA against r²SCAN+rVV10": {"on_each_member's_sign": {"agree": 0, "disagree": 0, "too_close_to_tell": 15}, "on_each_pair's_order": {"agree": 7, "disagree": 0, "too_close_to_tell": 98}, "mean_difference": -7.08, "mean_absolute_difference_as_percent_of_the_mean_size": null, "mean_absolute_difference_in_changes_between_members_as_percent_of_their_mean_size": null}, "HSE06-D3(BJ) against r²SCAN+rVV10": {"on_each_member's_sign": {"agree": 0, "disagree": 0, "too_close_to_tell": 7}, "on_each_pair's_order": {"agree": 0, "disagree": 0, "too_close_to_tell": 21}, "mean_difference": 0.414, "mean_absolute_difference_as_percent_of_the_mean_size": null, "mean_absolute_difference_in_changes_between_members_as_percent_of_their_mean_size": null}}}, {"quantity": "the binding energy per interface, in meV/Å²"}, {"quantity": "the gap, in eV", "methods_and_checks": ["Plane-wave PAW DFT in VASP, for free-standing layers with static nuclei, each in its method's own structure. Any values in HSE06 or the RPA are instead single points on the r²SCAN+rVV10 structures. Each layer's type of structure is assumed, and it may never have been made in that form. A stacking's letters are its planes' sites from the bottom, with capitals for the anions and a space between layers. A step is the electrostatic potential in the vacuum above less that below. r²SCAN+rVV10's steps are 10% off measured ones in bilayers and 20% in thicker stacks, for BN and dichalcogenides. It puts MoS₂'s above those of WS₂, MoSe₂ and WSe₂, where the one study of all four puts it lowest. Binding energies and gaps weren't checked against measurements. "], "members": [{"member": "AbbA BaaB AbbA BaaB", "r²SCAN+rVV10": 1.203, "LDA": 0.728, "HSE06": 1.536}, {"member": "AbbA BaaB AccA CaaC", "note": "Its own record lists a doubt.", "r²SCAN+rVV10": 1.188, "LDA": 0.698, "HSE06": 1.52}, {"member": "AbbA BccB AbbA BaaB", "r²SCAN+rVV10": 1.179, "LDA": 0.682, "HSE06": 1.512}, {"member": "AbbA BccB AbbA BccB", "r²SCAN+rVV10": 1.173, "LDA": 0.67, "HSE06": 1.506}, {"member": "AbbA BccB CaaC AbbA", "note": "Its own record lists a doubt.", "r²SCAN+rVV10": 1.172, "LDA": 0.671, "HSE06": 1.505}, {"member": "AbbA BccB CaaC AccA", "note": "Its own record lists a doubt.", "r²SCAN+rVV10": 1.179, "LDA": 0.682, "HSE06": 1.511}, {"member": "AbbA BccB CaaC BccB", "note": "Its own record lists a doubt.", "r²SCAN+rVV10": 1.171, "LDA": 0.664, "HSE06": 1.504}, {"member": "AbbA BccB CbbC AccA", "r²SCAN+rVV10": 1.184, "LDA": 0.691, "HSE06": 1.517}, {"member": "AbbA BccB CbbC BaaB", "note": "Its own record lists a doubt.", "r²SCAN+rVV10": 1.185, "LDA": 0.698, "HSE06": 1.518}, {"member": "AbbA BccB CbbC BccB", "r²SCAN+rVV10": 1.193, "LDA": 0.706, "HSE06": 1.526}, {"member": "AbbA CaaC AbbA BaaB", "r²SCAN+rVV10": 1.181, "LDA": 0.688, "HSE06": 1.514}, {"member": "AbbA CaaC AbbA BccB", "note": "Its own record lists a doubt.", "r²SCAN+rVV10": 1.176, "LDA": 0.677, "HSE06": 1.509}, {"member": "AbbA CaaC AccA CaaC", "note": "Its own record lists a doubt.", "r²SCAN+rVV10": 1.197, "LDA": 0.713, "HSE06": 1.53}, {"member": "AbbA CaaC AccA CbbC", "r²SCAN+rVV10": 1.187, "LDA": 0.704, "HSE06": 1.52}, {"member": "AbbA CaaC BccB CbbC", "note": "Its own record lists a doubt.", "r²SCAN+rVV10": 1.18, "LDA": 0.689, "HSE06": 1.512}], "agreement": {"margin": 0.01, "all methods": {"on_each_member's_sign": {"agree": 15, "disagree": 0}, "on_each_pair's_order": {"agree": 42, "disagree": 0, "too_close_to_tell": 63}}, "LDA against r²SCAN+rVV10": {"on_each_member's_sign": {"agree": 15, "disagree": 0}, "on_each_pair's_order": {"agree": 44, "disagree": 0, "too_close_to_tell": 61}, "mean_difference": -0.492, "mean_absolute_difference_as_percent_of_the_mean_size": 41.6, "mean_absolute_difference_in_changes_between_members_as_percent_of_their_mean_size": 93.1}, "HSE06 against r²SCAN+rVV10": {"on_each_member's_sign": {"agree": 15, "disagree": 0}, "on_each_pair's_order": {"agree": 44, "disagree": 0, "too_close_to_tell": 61}, "mean_difference": 0.333, "mean_absolute_difference_as_percent_of_the_mean_size": 28.1, "mean_absolute_difference_in_changes_between_members_as_percent_of_their_mean_size": 3.2}}}]}